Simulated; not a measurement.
{"formula": "Li(NH3)Cl", "space_group": "Cmc2_1", "property": "band gap", "method": {"name": "HSE06, without phonons or spin–orbit coupling, but for the values that name the coupling", "program": "dft"}, "structure": {"cell": {"a": 3.84, "b": 12.985, "c": 5.496}, "sites": [["Li", "4a", 0, 0.1823, 0], ["N", "4a", 0, 0.07, 0.2539], ["H", "4a", 0, 0.1047, 0.4199], ["H", "8b", 0.2086, 0.0217, 0.2531], ["Cl", "4a", 0, 0.3353, 0.2437]], "relaxed_in": "r²SCAN+rVV10", "starting_structure": "a guess, made by putting other elements into another crystal's structure, and relaxing or resizing it with learned potentials"}, "values": {"band_gap_eV": 6.57, "gap_type": "direct", "valence_top_at": "Γ", "conduction_bottom_at": "Γ", "least_direct_gap_eV": 6.57, "band_gap_with_spin_orbit_eV": 6.56}, "ground_state": {"method": "r²SCAN+rVV10", "program": "dft", "energy_above_hull_meV_per_atom": 0, "band_gap_eV": 5.58, "magnetic_order": "none"}, "notes_on_the_results": {"notes": ["The gap with spin–orbit coupling is HSE06's, less the 0.01 eV that the coupling takes from the gap in r²SCAN on this structure."], "on_the_method": {"known_error": "In our tests on 19 halides to which it gave over 6 eV, HSE06 was 2 eV narrower than the measured gap on average."}}, "run_times": {"this_property": ["HSE06 single point (12 atoms, 48 k-points): 8 s on 16 vCPUs (AMD EPYC).", "r²SCAN single point, 2 runs (12 atoms): 3 s (72 k-points) and 7 s (320 k-points) on 4 vCPUs (AMD EPYC).", "r²SCAN single point with band energies, 2 runs (12 atoms, 72 k-points): 4 s (bands at 4 k-points) and 8 s (bands at 83 k-points) on 4 vCPUs (AMD EPYC).", "r²SCAN+SOC single point with band energies (12 atoms, 72 k-points, with a search for the band edges over many further k-points): 11 s on 16 vCPUs (AMD EPYC).", "Together these used 6.5 vCPU-minutes.", "Of these, the runs added for a study of the band edges with spin–orbit coupling (methods run: r²SCAN, r²SCAN+SOC) used 4.4 vCPU-minutes.", "A calculation may also rest on runs that weren't added for it."]}}